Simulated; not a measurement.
{"formula": "NaLiTlF5", "space_group": "C2/c", "property": "band gap", "method": {"name": "HSE06, without phonons or spin–orbit coupling, but for the values that name the coupling", "program": "dft"}, "notes": ["The change that spin–orbit coupling makes to the gap is from HSE06 made self-consistent with it.", "Coordinates of k are in the reciprocal axes of the conventional cell."], "values": {"band_gap_eV": 5.15, "gap_type": "indirect", "valence_top_at": "zone-boundary point k = (0.5, 0.5, 0)", "conduction_bottom_at": "Γ", "least_direct_gap_eV": 5.22, "least_direct_gap_at": "Γ", "band_gap_with_spin_orbit_eV": 5.13, "least_direct_gap_with_spin_orbit_eV": 5.2}, "structure": {"cell": {"a": 6.752, "b": 9.407, "c": 7.82, "beta": 112.34}, "sites": [["Na", "4e", 0, 0.3573, 0.25], ["Li", "4e", 0, 0.687, 0.25], ["Tl", "4a", 0, 0, 0], ["F", "4e", 0, 0.1119, 0.25], ["F", "8f", 0.1394, 0.1899, 0.6495], ["F", "8f", 0.1709, 0.4401, 0.926]], "relaxed_in": "r²SCAN", "starting_structure": "a calculated one from the Alexandria database"}, "ground_state": {"method": "r²SCAN", "program": "dft", "energy_above_hull_meV_per_atom": 44, "band_gap_eV": 3.87, "band_gap_with_spin_orbit_eV": 3.86, "magnetic_order": "none"}, "notes_on_the_results": {"on_the_method": {"known_error": "In our tests on ten ionic halides to which it gave 4 to 6 eV, HSE06 was 1.1 to 2.6 eV narrower than the measured band gap."}}, "run_times": {"this_property": ["HSE06 single point with band energies, 2 runs (16 atoms): 5 s (18 k-points, bands at 1 k-point) and 9 s (24 k-points, bands at 2 k-points) on 16 vCPUs (AMD EPYC).", "HSE06+SOC single point with band energies (16 atoms, 18 k-points, bands at 1 k-point): 30 s on 16 vCPUs (AMD EPYC).", "Together these used 12 vCPU-minutes."]}}